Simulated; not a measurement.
{"formula": "Zn5Al7", "space_group": "Pmm2", "property": "optical response and colour of a metal", "method": {"name": "r²SCAN", "program": "dft", "known_error": "In our tests on 21 metals, its reflectance near 633 nm missed the measured one by 4 percentage points in the median, but by 19 to 28 in copper, TiN and AuAl₂, and in an earlier test by 38 in VN."}, "notes": ["The spectrum is that of independent particles, without local fields or spin–orbit coupling. The free electrons' damping isn't calculated, but taken as 0.1 eV. The transitions between bands are smeared by 0.1 eV, and their lifetimes, which would smooth peaks and dips, are left out.", "A reflectance is a flat surface's at normal incidence, and the colour is that of its mirror reflection in daylight. They and ε are means over polarisations. The film is free-standing and has that mean ε, and the sunlight is AM1.5G. The sphere is far smaller than the wavelength, and a value for a range is a mean over photon energy. The dip is the lowest clear local minimum from 390 to 750 nm, and its place is only rough.", "The lowest plasmon is taken as the first energy at which ε₁ rises through zero with an ε₂ under 2, or under 5 if that zero is sharp. The strongest peak of energy loss can lie far higher. Over 8 eV ε₁ often grazes zero, so the plasmon can be many eV wide, and another zero could have counted. Its energy hasn't been tested against measurement."], "structure": {"cell": {"a": 2.803, "b": 11.828, "c": 5.579}, "sites": [["Zn", "1a", 0, 0, 0], ["Zn", "2g", 0, 0.3333, 0.4849], ["Zn", "2h", 0.5, 0.1655, 0.7434], ["Al", "1a", 0, 0, 0.5035], ["Al", "1d", 0.5, 0.5, 0.2305], ["Al", "1d", 0.5, 0.5, 0.7302], ["Al", "2g", 0, 0.3307, 0.982], ["Al", "2h", 0.5, 0.1661, 0.2453]], "relaxed_in": "r²SCAN", "starting_structure": "a calculated one from the Alexandria database"}, "values": {"unscreened_plasma_energy_of_free_electrons_eV": 9.53, "least_unscreened_plasma_energy_over_polarisations_eV": 9.01, "polarisation_of_plasmon_and_onset": "none, as they are those of the mean ε", "lowest_plasmon_eV": 14.86, "interband_onset_eV": null, "reflectance_percent": {"450 nm": 87, "550 nm": 83, "633 nm": 79, "650 nm": 78}, "permittivity_at_633_nm": {"ε1": -30, "ε2": 36}, "dip_in_reflectance": {"wavelength_nm": 650, "reflectance_percent": 78}, "interband_ε2": {"0.5 eV": 210, "0.75 eV": 70, "1 eV": 33, "1.25 eV": 22, "1.5 eV": 20, "2 eV": 35, "3 eV": 9.5, "5 eV": 1.5}, "plasmonic_quality_−ε1/ε2_at_633_nm": 0.85, "colour_CIELAB": {"L*": 93, "a*": -2, "b*": -3, "C*": 3}, "sunlight_absorbed_by_an_opaque_piece_percent": 12, "daylight_through_a_10_nm_film_percent": 8, "width_of_hyperbolic_range_eV": 0.0, "absorption_of_a_small_sphere_in_water_um2_per_um3": {"400 to 700 nm": 4.2, "700 to 1350 nm": 1.1}, "mean_interband_ε2_from_800_to_2500_nm": 54}, "ground_state": {"method": "r²SCAN", "program": "dft", "energy_above_hull_meV_per_atom": 36, "magnetic_order": "none"}, "notes_on_the_results": {"notes": ["The free electrons' plasma energy is 9.53 eV (9.0 along a, 9.6 along b and 10.0 along c). With the transitions between bands, the lowest plasmon lies at 14.86 eV, where the mean ε₁ rises through zero and ε₂, with the free electrons' part, is 0.34.", "Up to 8 eV, the mean ε₂ of the transitions between bands has a local peak of 35 at 2.0 eV. It is already over 1 at 0.3 eV, the lowest energy that is looked at, so no onset is given. A clear window, in which it stays under 1 just above the plasmon, is looked for only where the plasmon lies under 5 eV.", "At 633 nm, depending on the polarisation, it reflects 80% along a, 78% along b and 78% along c, a contrast of 2 points.", "The absorption of a small sphere of it in water has no strong, clear peak between 0.5 and 5 eV, but rises to 30 μm² per μm³ by 5 eV. The sphere's plasmon needs ε₁ near −3.5 and a small ε₂."]}, "run_times": {"this_property": ["r²SCAN single point with independent-particle optics (12 atoms, 360 k-points, 180-point k-mesh for the optics, 101 bands, k·p interpolation between the k-points): 2.3 min on 4 vCPUs (AMD EPYC)."]}}